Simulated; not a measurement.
{"formula": "MgBr2", "space_group": "P-3m1", "property": "relaxed structure and ground state", "method": {"name": "PBEsol", "program": "VASP 6.6.1", "in_general": "The crystal is relaxed with density functional theory in VASP, a plane-wave PAW code, using PBEsol, a GGA functional, with spin. DFT starts from a learned potential's guess (PET-MAD or PET-OMat) where that lies near the starting structure, and from the starting structure too where the guess goes far. A few collinear magnetic orders are tried wherever a moment survives, and the relaxation keeps the starting symmetry unless such an order lowers it. All this is at 0 K, for perfectly ordered crystals, without zero-point energy, spin–orbit coupling, a Hubbard U or long-range dispersion forces. VASP gives the energies, forces and stresses, and our own optimiser moves the atoms and the cell, with the stress corrected for the finite cutoff."}, "values": {"volume_Å3_per_atom": 27.8, "density_g_per_cm3": 3.67, "formation_energy_eV_per_atom": -1.507, "band_gap_eV": 4.4, "least_direct_gap_eV": 4.4, "magnetic_order": "none"}, "structure": {"cell": {"a": 3.819, "c": 6.601}, "sites": [["Mg", "1a", 0, 0, 0], ["Br", "2d", "1/3", "2/3", 0.2278]], "relaxed_in": "PBEsol", "starting_structure": "a calculated one from the Materials Project", "before_relaxation": {"space_group": "P-3m1", "cell": {"a": 3.857, "c": 6.402}, "sites": [["Mg", "1a", 0, 0, 0], ["Br", "2d", "1/3", "2/3", 0.2335]]}}, "measured": ["Measured at an unlisted temperature: a = 3.810 Å and c = 6.260 Å (Wyckoff, Crystal Structures, volume 1, 1963; COD 9009107). The relaxed volume is 6.0% larger. Only the cell is compared, since that entry's coordinates are uncertain."], "notes_on_the_results": {"notes": ["Relaxed MgBr₂: space group P-3m1, 3 atoms in the primitive cell, 27.80 Å³ per atom, 3.67 g/cm³", "Neighbours: Mg has 6 Br at 2.67 Å [MgBr₆ octahedron]. Br has 3 Mg at 2.67 Å. The shortest Mg–Mg distance is 3.82 Å.", "The strongest bonds, judged by their lengths, form layers, and the shortest contact between those is Br–Br at 4.22 Å.", "Formation energy: −1.507 eV per atom, from hcp Mg (space group P6_3/mmc) and solid Br₂ (space group Cmce).", "Magnetism: no moments survive from a start with parallel spins.", "Band gap (PBEsol): 4.40 eV, direct, at Γ."]}, "run_times": {"this_calculation": ["VASP, PBEsol single point (3 atoms, 75 k-points, spin-polarised, light settings): 12 s on 16 vCPUs (Intel Xeon).", "The learned potential PET-OMat, finite-difference Hessian to precondition DFT's relaxation, 2 runs (3 atoms): 10 to 11 s each on 4 vCPUs (AMD EPYC).", "VASP, PBEsol relaxation, 2 runs (3 atoms): 36 s (75 k-points, 4 steps) and 37 s (288 k-points, 3 steps) on 16 vCPUs (AMD EPYC).", "VASP, PBEsol single point with band energies (3 atoms, 144 k-points, bands at 129 k-points): 21 s on 16 vCPUs (AMD EPYC).", "Together these used 30 vCPU-minutes."]}}